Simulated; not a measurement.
{"formula": "CaSc2O4", "space_group": "Cmcm", "property": "point defect", "of": {"defect": "interstitial O"}, "method": {"name": "r²SCAN supercell at one k-point, searched from several starting structures in PBEsol, relaxed in VASP, given its energies by single points in our DFT code, corrected for its size, and set against HSE06's band edges", "program": "VASP 6.6.1 for the supercells' structures, with our DFT code for their energies, our DFT code for the band edges and the permittivity, and pydefect 0.10.1 for the correction", "known_error": "This sort of defect wasn't checked systematically, but donors' levels deeper than 0.1 eV were 0.4 eV from measured ones on average, and anion vacancies' 0.6 eV; formation energies were 0.5 eV off for Schottky and Frenkel pairs, nearly all in halides, and a like calculation of neutral oxygen vacancies was 0.8 eV off. All those tests but the oxygen vacancies' had VASP's energies for the supercells, and not our DFT code's. The cells weren't relaxed again in our DFT code, which would usually change the energies only slightly. A capture's relaxation and emission peak are more sensitive to that."}, "notes": ["Charges from +2 to −2 were calculated, in a supercell of 98 atoms whose images lie 10.3 Å apart. There, at one mean-value k-point, away from Γ, VASP relaxed 16 defect structures with PBEsol, and then, with r²SCAN, the best at each charge that the defect held. A relaxation stops, often at its first step in the second functional, once it is predicted to gain under 4 meV more in the first or 8 meV in the second, and that gain is counted. One that runs out of steps may have up to 50 meV left. The size correction (after Kumagai and Oba) uses a static permittivity of 18 to 23 by axis.", "The remaining notes are on the crystal's structure and ground state.", "The gap in r²SCAN is typically 20 to 30% too narrow, by our tests."], "caution": "Some of these results are doubtful; see the notes after them.", "values": {"host_band_gap_eV": 4.49, "stable_charges": [2, 1, 0, -2], "transition_levels": [{"charges": "+2/+1", "above_valence_band_eV": 0.05, "below_conduction_band_eV": 4.43}, {"charges": "+1/0", "above_valence_band_eV": 0.71, "below_conduction_band_eV": 3.77}, {"charges": "0/-2", "above_valence_band_eV": 2.87, "below_conduction_band_eV": 1.61}], "formation_energy_with_fermi_level_at_valence_band_top_eV": {"+2": 1.76, "+1": 1.81, "0": 2.53, "-1": 6.08, "-2": 8.27}, "formation_energy_with_fermi_level_in_mid_gap_eV": 2.53, "growth_for_these_energies": {"favours_the_defect": "most", "chemical_potentials_from_elements_at_0_K_eV": {"O": -1.1}, "in_equilibrium_with": ["O₂ gas at 1000 K and 1 bar"]}, "opposite_growth": {"chemical_potentials_from_elements_at_0_K_eV": {"O": -6.43}, "in_equilibrium_with": ["elemental Sc", "solid CaO from the Materials Project"], "adds_to_formation_energy_eV": 5.33}, "unpaired_electrons": {"+2": 0, "+1": 1, "0": 0, "-2": 0}, "capture_of_a_carrier": {"charge_before": 1, "captures": "electron", "zero_phonon_line_eV": 3.77, "relaxation_energy_eV": 1.18, "mean_phonon_energy_meV": null, "huang_rhys_factor": null, "classical_barrier_to_nonradiative_capture_eV": null, "emission_peak_if_radiative_eV": 2.6, "emission_width_at_300_K_eV": 0.67}}, "structure": {"cell": {"a": 3.111, "b": 10.277, "c": 10.363}, "sites": [["Ca", "4c", 0, 0.1121, 0.25], ["Sc", "8f", 0, 0.3663, 0.0724], ["O", "4a", 0, 0, 0], ["O", "4c", 0, 0.4505, 0.25], ["O", "8f", 0, 0.2657, 0.61]], "relaxed_in": "r²SCAN", "starting_structure": "a calculated one from the Alexandria database"}, "ground_state": {"method": "r²SCAN", "program": "our DFT code", "energy_above_hull_meV_per_atom": 16, "magnetic_order": "none"}, "notes_on_the_results": {"notes": ["Aligned by the mean electrostatic potential, HSE06's valence-band top lies 0.70 eV below r²SCAN's, and its conduction-band bottom 0.46 eV above r²SCAN's, whose gap is 3.32 eV with the supercell's settings. Unless it is said below, a deep level stays put while those edges move, so its depth changes by that edge's shift.", "The formation energies and levels are from single points in our DFT code with r²SCAN, at the same k-point, on the structures that VASP relaxed: the perfect cell's and the defect's at charges of +2, +1, 0, −1 and −2. The elements' energies are our DFT code's too, as the chemical potentials are. The structures, the spins, the orbitals that decide which states count and the relaxation that follows a capture are VASP's. So are r²SCAN's own gap and band edges above, and the energy by which the perfect crystal traps a carrier, which therefore compares only roughly with the energies here.", "The level (0/−2) takes more than one electron at once (negative U), and there the charge −1 lies 0.68 eV higher.", "At a charge of −2, it has 2 Sc at 1.93 Å, 2 Ca at 2.22 Å and 2 O at 2.25 to 2.31 Å. At a charge of 0, it has 1 O at 1.48 Å, and one O atom has moved 0.7 Å away from it. At a charge of +1, with one unpaired electron and 77% of the atoms' spin on three O, it has 1 O at 1.42 Å. At a charge of +2, it has 2 O at 1.47 to 1.56 Å.", "From its element at 0 K, whatever else that would form, it costs 1.10 eV less.", "At a charge of +1 the defect can capture an electron from the conduction-band bottom, which frees 3.77 eV. The atoms then rearrange, by 18.0 amu^½ Å in mass-weighted distance, and give 1.18 eV to phonons, so the emission peaks at 2.60 eV. Of that relaxation, 0.34 eV is the correction for the cell's size, mostly for the ions' polarisation beyond it. The motion and its forces are only those within the cell. An atom moves by 1.5 Å or more, so that distance is too long if a like site lies nearer. By the forces that set off that motion, the phonons' mean energy is 53 meV, and so the Huang–Rhys factor is 22. That makes the band 0.59 eV wide at half its height in the cold, and 0.67 eV at 300 K. The two states' parabolas cross 1.4 eV up, which is the classical barrier to capture without light. Any error in HSE06's gap passes into these energies. One pair of parabolas doesn't describe so long a move, so the phonons' energy, the Huang–Rhys factor and the barrier can't be trusted. In our tests in GaN, this method's emission peaks were 0.15 to 0.9 eV too low.", "That near the valence-band top, and at so high a charge, (+2/+1) may not lie in the gap at all, given the error of the correction for the cell's size.", "O₂ is taken as no richer than at 1000 K and 1 bar, and all else is at 0 K. With the Fermi level less than 0.35 eV below the conduction-band bottom its energy is below zero, so it would form until it had pushed the Fermi level back.", "The level (+2/+1) lies inside r²SCAN's own valence band, and would leave the gap if it moved with that edge to HSE06's. By this method, the last hole at a charge of +2 is bound hardly more deeply, if at all, than one that traps itself in the perfect crystal, which gains 0.48 eV with its self-interaction avoided. So it may belong or pass to the host, and that charge may not be stable. Each charge's spin was chosen at a k-point that splits degenerate levels, and in PBEsol unless another came close there, so a higher one may be the true one. Only its likeliest places were calculated, so a lower one may have been missed. Only the nearest neighbours are listed, so longer bonds may be left out. HSE06 often makes so wide a gap too narrow, by a few tenths of an eV or, in the widest, by over 2 eV, so levels may lie further from one edge or both than is given, and one just inside the true gap may be missed. The edges' error also passes into the formation energies of charged states, and of those with a shallow or localised carrier.", "The remaining notes are on the crystal's structure and ground state.", "The crystal lies 16 meV per atom above another structure of this formula, a measured one (COD 1528585) in space group Pnma."]}, "run_times": {"this_property": ["Our DFT code, r²SCAN single point (14 atoms, 80 k-points): 13 s on 4 vCPUs (AMD EPYC).", "Our DFT code, HSE06 single point (14 atoms, 48 k-points): 42 s on 16 vCPUs (AMD EPYC).", "Our DFT code, r²SCAN single point with band energies (14 atoms, 108 k-points, bands at 4 k-points): 12 s on 4 vCPUs (AMD EPYC).", "Our DFT code, r²SCAN DFPT Γ-point phonons, permittivity and Born charges with their ground state (14 atoms, 80 k-points, further k-points of its own for the field's response): 26 s on 16 vCPUs (AMD EPYC).", "pydefect, finite-size charge corrections, 16 runs: 2 to 3 s each on 4 vCPUs (AMD EPYC), summing to 38 s.", "Our DFT code, r²SCAN single point, 6 runs (1 k-point): from 40 s (99 atoms, charged cell) to 2.0 min (98 atoms) on 4 vCPUs (Intel Xeon), summing to 6.5 min.", "Its runs, timed or not, include those on the perfect crystal, and any on an element, but not those behind its hull of competing phases."]}}